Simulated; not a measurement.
{"formula": "MgGaGe", "space_group": "R-3m", "property": "relaxed structure and formation energy", "method": {"name": "r²SCAN", "program": "dft", "known_error": "On alloys and other crystals with few anions or none in our tests, it missed measured formation enthalpies by 0.05 eV per atom and volumes by 1.5% on average. Its competing phases and elements may have used any of our builds. Put on one zero, their energies agreed within 0.13 meV per atom in nine of ten, but about one magnetic run in fifty ended in another state."}, "notes": ["A learned potential took the relaxation's first steps, and DFT finished it. No distortion of lower symmetry was looked for, except any that an order of spins or orbitals brings, so the crystal may be unstable against one.", "The hull is built from a list of measured and predicted phases of these elements, in the same method. Most of those were relaxed by a learned potential and then loosely by DFT, which in a few left the potential's cell as it was.", "The states at the Fermi level are averaged over about 0.1 eV.", "The formation energy is relative to hcp Mg, α-Ga and diamond Ge."], "values": {"formation_energy_eV_per_atom": -0.049, "energy_above_hull_meV_per_atom": 127, "cohesive_energy_eV_per_atom": 2.86, "band_gap_eV": 0.0, "states_at_fermi_level_per_eV_per_atom": 0.24, "unenhanced_sommerfeld_coefficient_mJ_per_K2_per_mol_of_atoms": 0.58, "density_g_per_cm3": 4.41, "volume_Å3_per_atom": 20.93, "magnetic_order": "none", "dimensions_of_bonding": 3, "is_polar": false, "nearest_neighbours_Å": {"Ga–Ge": 2.54, "Mg–Ge": 2.73}, "neighbours": {"Mg": "4 Ge (1 at 2.73 and 3 at 2.79 Å), 3 Ga at 3.02 Å and 3 Mg at 3.39 Å", "Ga": "4 Ge (1 at 2.54 and 3 at 2.78 Å), 3 Mg at 3.02 Å and 3 Ga at 3.30 Å", "Ge": "4 Ga (1 at 2.54 and 3 at 2.78 Å) and 4 Mg (1 at 2.73 and 3 at 2.79 Å)"}, "lowest_mixture_of_other_formulas": [{"formula": "Mg2Ge", "space_group": "Fm-3m", "share_of_atoms": 0.5, "formation_energy_eV_per_atom": -0.351, "structure_is_from": "the Materials Project"}, {"formula": "Ga", "share_of_atoms": 0.333}, {"formula": "Ge", "share_of_atoms": 0.167}], "energy_above_that_mixture_meV_per_atom": 127}, "structure": {"cell": {"a": 4.686, "c": 19.811}, "sites": [["Mg", "6c", 0, 0, 0.1153], ["Ga", "6c", 0, 0, 0.3811], ["Ge", "6c", 0, 0, 0.2529]], "relaxed_in": "r²SCAN", "before_relaxation": {"source": "a calculated one from the Alexandria database", "space_group": "R-3m", "cell": {"a": 4.752, "c": 19.87}, "sites": [["Mg", "6c", 0, 0, 0.1144], ["Ga", "6c", 0, 0, 0.3823], ["Ge", "6c", 0, 0, 0.2523]]}}, "notes_on_the_results": {"notes": ["Another structure of this formula, one built by analogy with a form of CaGaGe, in space group P6_3/mmc, lies 2 meV per atom below the crystal, which counts as a tie, and its volume is about 6% smaller.", "No moments survive from a start with parallel spins."]}, "run_times": {"relaxation_and_ground_state": ["The learned potential PET-MAD, first guess at the structure, which DFT may not use (6 atoms): 12 s on 4 vCPUs (AMD EPYC).", "r²SCAN single point, 4 runs (6 atoms): from 6 s (256 k-points, light settings) to 12 s (864 k-points) on 4 vCPUs (AMD EPYC), summing to 34 s.", "r²SCAN relaxation (6 atoms, 320 k-points, 5 steps): 12 s on 4 vCPUs (AMD EPYC).", "r²SCAN relaxation (6 atoms, 864 k-points, 5 steps): 8 s on 16 vCPUs (AMD EPYC).", "r²SCAN single point with band energies (6 atoms, 392 k-points, bands at 168 k-points): 14 s on 4 vCPUs (AMD EPYC).", "Together these used 6.9 vCPU-minutes."]}}